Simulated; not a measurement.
{"material": "amorphous SiO₂/largely crystalline HfO₂ with an oxide layer of 50% Sr and 50% Y", "family": "dipole layers between amorphous silica and largely crystalline hafnia", "design": {"dopant": "Sr", "codopant": "Y", "share": 50}, "added_cations_1e14_per_cm2": {"Sr": 3.63, "Y": 3.63}, "method": "Learned potentials made this structure. NEP89 quenched the two films, and PET-MAD relaxed them, and then, with every mass set to 25 u, melted the middle of the stack at 5000 K, held it at 3200 K for 4.5 ps, cooled it to 1400 K in 9 ps and then to 100 K, and relaxed it. r²SCAN at 500 eV (PAW, Γ point, dipole correction) then relaxed it for up to 12 steps, towards 0.12 eV/Å. Atoms tagged 0 stayed where the potentials put them, and those tagged 2 moved as one body. The undoped stacks' and crystalline oxides' values were calculated beforehand in the DFT code, with the same PAW files. A threshold shift is the vacuum step of a blank, which is the same stack with a layer of HfO₂, less this stack's.", "check_against_measurements": "This method missed its check: for six elements, differences between mean shifts were 0.32 V off, where 0.25 was allowed and predicting no change gives 0.44. That supports a large change's direction, and not its size. The other quantities are unchecked. Measured with Sr alone, in other stacks: the most negative of five caps of unknown dose (Kirsch et al., Applied Physics Letters, 2008), whose shifts were 0.25 to 0.6 V in size (Sivasubramani et al., VLSI Symposium 2007). Measured with Y alone, in other stacks: −0.14 V for 0.1 nm of its oxide, and −0.22 V for 0.7 nm (Zheng et al., IEEE Transactions on Electron Devices, 2022).", "limits": "There is no silicon channel, gate metal or fixed charge, and the layer was put at the interface by hand. The potentials have no explicit long-range electrostatics. PET-MAD's energies favour large dipoles more than r²SCAN's do, so it probably exaggerates differences between layers. The slab's free faces can set its gap. The melt's height is fixed by an assumed volume for each oxide, which the added thickness mostly repeats.", "note": "This is one small glass. Its step scatters from glass to glass by 0.6 to 1.2 V, depending on the layer, so only the mean of many is a prediction. A state's shares are as the DFT code divides it among the atoms, and another division would give other shares.", "zero_of_the_shifts": "The blank only adds HfO₂ to HfO₂, which should shift nothing, yet its vacuum step lies 0.26 ± 0.05 V from that of the stack with no layer, for an unknown cause. So the zero of these shifts is unsure by about that much, and those from the blank were mostly more negative than the measured ones.", "threshold_shift_of_all_cells_V": {"mean": -0.611, "standard_error": 0.078, "cells": 128, "mean_from_the_stack_with_no_layer": -0.346}, "r2SCAN": {"vacuum_step_hafnia_less_silica_eV": -2.308, "slab_gap_eV": 2.972, "highest_filled_state_shares": {"Si": 0.04, "O": 0.95, "Hf": 0.0, "Y": 0.0, "Sr": 0.01}, "lowest_empty_state_shares": {"Si": 0.0, "O": 0.39, "Hf": 0.61, "Y": 0.0, "Sr": 0.0}, "threshold_shift_V": 1.687, "largest_force_left_eV_per_angstrom": 0.104, "dopants": {"Sr": {"effective_coordination_number": 5.06, "oxygen_bond_angstrom": 2.534, "share_of_its_oxygens_on_Si": 0.83, "share_of_its_oxygens_on_Hf": 0.28}, "Y": {"effective_coordination_number": 5.62, "oxygen_bond_angstrom": 2.285, "share_of_its_oxygens_on_Si": 0.44, "share_of_its_oxygens_on_Hf": 0.56}}, "Si_O_Si_bridges": 40, "oxygens_on_one_Si": 16, "O_O_bonds": 0}, "structure_from_the_learned_potentials": {"cell_angstrom": [10.5, 10.5, 29.0], "elements": "Si O O Si Si O O O O Si O O O Si O Si O Si O O O O Si O Si Si Si Si O O Si O O O Si Si Si Si O O O O Si O O O Si O O O O O O O O Si O O O O O O O O O Si O Si O Si O Si O O O Hf O O Hf O Hf Hf Hf O O Hf Hf O Hf O O O Hf O Hf O O O O O Hf Hf O O Hf O Hf O O O O O O Hf Hf O O Hf O O O O O Hf O Hf O O O Hf O Hf O O O Hf Hf O O Hf O O O O O O Y Sr O O O O Y O Sr O O Y Sr O Y Sr", "tags": "011110101110101011011100011100110011010010000101001111111101111000100001212211212121211222211211112122212211112111122122121122222212211212112121111111111111111111", "positions_angstrom": [[6.169, 8.598, 8.426], [2.542, 9.796, 12.567], [9.757, 3.208, 9.672], [2.629, 8.454, 11.636], [6.266, 4.593, 11.761], [3.147, 6.063, 6.666], [10.135, 8.04, 10.235], [7.966, 6.501, 5.923], [5.426, 8.154, 9.766], [7.032, 8.854, 13.637], [6.124, 4.573, 13.366], [3.481, 0.656, 8.086], [5.961, 8.089, 14.535], [1.668, 5.991, 7.356], [0.246, 3.219, 18.211], [1.436, 3.488, 6.057], [0.097, 9.22, 14.117], [2.708, 0.883, 13.093], [7.749, 8.847, 8.617], [1.69, 4.678, 12.971], [5.026, 1.237, 10.11], [2.226, 8.868, 10.124], [9.06, 3.06, 6.403], [9.16, 4.525, 7.047], [2.323, 1.757, 8.274], [9.356, 3.884, 11.096], [3.986, 6.47, 16.876], [1.072, 8.053, 9.315], [2.502, 4.258, 5.044], [5.231, 5.897, 5.266], [9.264, 8.274, 8.814], [9.697, 2.956, 12.384], [0.892, 1.212, 8.795], [1.892, 6.64, 8.836], [5.591, 7.684, 11.287], [0.791, 5.86, 12.358], [6.396, 6.218, 6.41], [10.294, 5.89, 16.444], [6.425, 4.864, 7.347], [9.197, 1.808, 7.436], [10.37, 6.436, 13.582], [5.918, 7.503, 7.266], [6.14, 3.351, 6.77], [2.119, 2.193, 6.721], [5.834, 2.175, 7.84], [3.014, 2.78, 9.416], [3.899, 4.96, 5.694], [4.119, 7.902, 11.967], [10.445, 3.09, 5.462], [4.702, 3.563, 6.021], [1.675, 7.188, 11.978], [3.187, 1.902, 11.915], [7.726, 4.191, 11.162], [10.254, 5.272, 11.248], [5.993, 6.137, 11.293], [4.062, 2.447, 10.645], [4.999, 3.693, 11.139], [9.164, 0.67, 9.904], [7.493, 2.953, 5.888], [5.213, 5.408, 16.668], [6.646, 8.653, 12.043], [0.211, 8.813, 8.112], [1.253, 1.291, 13.682], [9.209, 6.753, 8.254], [0.376, 6.528, 6.436], [5.028, 0.92, 8.504], [7.437, 10.396, 13.884], [9.854, 1.72, 8.919], [5.696, 10.062, 8.004], [9.309, 6.097, 6.806], [1.32, 4.409, 7.417], [9.899, 7.81, 14.299], [7.308, 9.91, 22.138], [8.767, 10.132, 16.698], [2.054, 2.174, 23.904], [5.558, 3.546, 22.428], [9.464, 1.874, 15.226], [0.191, 5.837, 18.043], [3.81, 6.129, 23.531], [2.25, 8.533, 20.153], [2.058, 3.544, 22.431], [9.018, 9.691, 18.657], [9.057, 8.796, 22.431], [5.772, 2.69, 16.412], [5.56, 4.984, 23.955], [7.514, 1.858, 19.901], [0.275, 7.079, 19.857], [7.306, 7.384, 21.947], [0.31, 6.131, 23.531], [0.305, 7.383, 21.947], [9.058, 7.425, 23.904], [4.264, 7.828, 17.81], [1.931, 9.845, 18.581], [5.56, 10.234, 23.954], [1.904, 4.079, 17.48], [8.967, 4.964, 16.412], [2.33, 10.177, 16.609], [9.094, 3.265, 20.29], [2.055, 7.424, 23.906], [1.968, 0.727, 20.071], [2.057, 8.795, 22.432], [7.31, 6.13, 23.53], [3.802, 7.383, 21.948], [7.646, 2.892, 18.18], [0.308, 0.881, 23.529], [0.308, 9.908, 22.141], [0.332, 1.933, 19.812], [5.312, 5.813, 19.889], [2.046, 3.211, 20.269], [3.702, 3.078, 18.151], [0.304, 2.132, 21.945], [5.496, 8.457, 20.23], [9.978, 7.366, 15.885], [9.012, 4.495, 18.554], [7.097, 6.909, 19.826], [9.058, 10.234, 23.954], [3.801, 2.132, 21.945], [5.768, 3.91, 18.019], [0.31, 4.66, 22.141], [2.058, 10.233, 23.955], [0.298, 0.533, 18.19], [5.555, 2.175, 23.9], [1.912, 6.007, 20.257], [3.628, 6.888, 19.884], [2.061, 4.982, 23.956], [3.808, 0.881, 23.529], [9.055, 2.175, 23.9], [3.808, 4.659, 22.141], [5.556, 7.425, 23.902], [9.058, 3.546, 22.429], [7.198, 5.357, 18.389], [7.309, 0.882, 23.527], [3.807, 9.908, 22.141], [9.185, 0.706, 20.088], [5.594, 2.824, 20.008], [5.557, 8.796, 22.43], [3.615, 1.972, 19.884], [7.303, 2.135, 21.944], [7.03, 0.238, 18.88], [5.637, 9.422, 18.274], [9.059, 4.984, 23.954], [9.062, 8.474, 20.339], [7.309, 4.661, 22.139], [2.352, 2.956, 15.888], [8.347, 7.873, 13.851], [0.996, 5.015, 15.817], [0.368, 3.254, 14.253], [7.095, 5.98, 15.125], [5.555, 10.282, 16.464], [9.036, 5.954, 19.987], [7.34, 8.208, 18.29], [3.381, 6.696, 15.432], [0.22, 0.204, 15.794], [3.816, 0.878, 14.258], [3.773, 4.546, 14.163], [4.034, 0.296, 18.696], [0.302, 8.536, 18.408], [7.424, 1.078, 15.803], [3.814, 8.943, 14.809], [3.01, 5.743, 17.964], [3.935, 1.387, 16.434], [9.454, 0.457, 12.197]]}, "structure_after_r2SCAN": {"cell_angstrom": [10.5, 10.5, 29.0], "elements": "Si O O Si Si O O O O Si O O O Si O Si O Si O O O O Si O Si Si Si Si O O Si O O O Si Si Si Si O O O O Si O O O Si O O O O O O O O Si O O O O O O O O O Si O Si O Si O Si O O O Hf O O Hf O Hf Hf Hf O O Hf Hf O Hf O O O Hf O Hf O O O O O Hf Hf O O Hf O Hf O O O O O O Hf Hf O O Hf O O O O O Hf O Hf O O O Hf O Hf O O O Hf Hf O O Hf O O O O O O Y Sr O O O O Y O Sr O O Y Sr O Y Sr", "tags": "011110101110101011011100011100110011010010000101001111111101111000100001212211212121211222211211112122212211112111122122121122222212211212112121111111111111111111", "positions_angstrom": [[6.169, 8.598, 8.426], [2.358, 9.535, 12.552], [9.722, 3.202, 9.626], [2.58, 8.261, 11.567], [6.189, 4.48, 11.724], [3.147, 6.063, 6.666], [10.128, 8.033, 10.227], [7.966, 6.501, 5.923], [5.406, 8.128, 9.743], [7.001, 8.459, 13.598], [6.158, 4.552, 13.326], [3.481, 0.656, 8.086], [5.878, 7.714, 14.447], [1.668, 5.991, 7.356], [-0.016, 2.591, 18.07], [1.436, 3.488, 6.057], [0.066, 8.912, 14.245], [2.516, 0.633, 12.99], [7.749, 8.847, 8.617], [1.611, 4.378, 12.842], [5.033, 1.189, 10.113], [2.226, 8.813, 10.096], [9.06, 3.06, 6.403], [9.16, 4.525, 7.047], [2.323, 1.757, 8.274], [9.234, 3.81, 11.042], [3.745, 5.975, 16.652], [1.051, 8.039, 9.29], [2.502, 4.258, 5.044], [5.231, 5.897, 5.266], [9.259, 8.276, 8.807], [9.495, 2.842, 12.314], [0.892, 1.212, 8.795], [1.892, 6.64, 8.836], [5.535, 7.494, 11.203], [0.78, 5.636, 12.292], [6.396, 6.218, 6.41], [10.292, 5.353, 16.284], [6.425, 4.864, 7.347], [9.197, 1.808, 7.436], [10.476, 6.213, 13.587], [5.918, 7.503, 7.266], [6.14, 3.351, 6.77], [2.119, 2.193, 6.721], [5.834, 2.175, 7.84], [3.012, 2.758, 9.431], [3.899, 4.96, 5.694], [4.102, 7.826, 11.932], [10.445, 3.09, 5.462], [4.702, 3.563, 6.021], [1.698, 6.928, 11.838], [3.058, 1.633, 11.828], [7.602, 4.094, 11.034], [10.127, 5.186, 11.239], [5.736, 5.914, 11.091], [3.985, 2.306, 10.672], [4.865, 3.502, 11.351], [9.16, 0.65, 9.882], [7.493, 2.953, 5.888], [4.963, 4.903, 16.44], [6.722, 8.249, 11.99], [0.198, 8.815, 8.1], [1.046, 1.071, 13.49], [9.209, 6.753, 8.254], [0.376, 6.528, 6.436], [5.028, 0.92, 8.504], [7.32, 10.023, 13.8], [9.854, 1.72, 8.919], [5.696, 10.062, 8.004], [9.309, 6.097, 6.806], [1.32, 4.409, 7.417], [9.879, 7.497, 14.362], [7.115, 9.182, 21.93], [8.642, 9.776, 16.57], [1.862, 1.446, 23.695], [5.366, 2.818, 22.22], [9.233, 1.512, 14.996], [0.067, 5.194, 17.903], [3.617, 5.401, 23.323], [2.084, 7.846, 19.97], [1.865, 2.816, 22.222], [8.854, 9.084, 18.424], [8.865, 8.068, 22.223], [5.546, 2.24, 16.242], [5.368, 4.256, 23.746], [7.308, 1.252, 19.691], [0.124, 6.417, 19.665], [7.114, 6.656, 21.738], [0.117, 5.403, 23.323], [0.112, 6.655, 21.738], [8.865, 6.698, 23.696], [4.051, 7.292, 17.637], [1.798, 9.208, 18.401], [5.367, 9.506, 23.745], [1.693, 3.465, 17.478], [9.019, 4.367, 16.104], [2.242, 9.614, 16.482], [8.888, 2.615, 20.093], [1.862, 6.696, 23.698], [1.817, 0.087, 19.898], [1.864, 8.067, 22.224], [7.117, 5.403, 23.322], [3.61, 6.655, 21.739], [7.414, 2.35, 17.996], [0.116, 0.154, 23.32], [0.115, 9.181, 21.932], [0.143, 1.26, 19.62], [5.166, 5.109, 19.506], [1.84, 2.569, 20.033], [3.547, 2.567, 18.011], [0.112, 1.404, 21.736], [5.346, 7.742, 20.013], [9.909, 6.869, 15.897], [8.838, 3.87, 18.323], [6.983, 6.345, 19.549], [8.865, 9.506, 23.746], [3.609, 1.404, 21.737], [5.57, 3.465, 17.847], [0.117, 3.932, 21.933], [1.866, 9.505, 23.747], [0.191, -0.086, 18.028], [5.363, 1.448, 23.691], [1.757, 5.324, 20.041], [3.474, 6.227, 19.647], [1.868, 4.255, 23.748], [3.616, 0.154, 23.321], [8.863, 1.448, 23.692], [3.616, 3.931, 21.932], [5.363, 6.697, 23.694], [8.866, 2.818, 22.22], [7.106, 4.879, 17.976], [7.116, 0.154, 23.319], [3.615, 9.18, 21.933], [8.99, 0.063, 19.859], [5.412, 2.218, 19.884], [5.365, 8.068, 22.222], [3.454, 1.358, 19.693], [7.111, 1.407, 21.736], [6.823, -0.389, 18.752], [5.453, 8.862, 18.031], [8.867, 4.256, 23.746], [8.767, 7.773, 20.108], [7.116, 3.933, 21.93], [1.781, 2.08, 16.055], [8.323, 7.524, 13.924], [1.065, 4.524, 15.729], [0.126, 2.993, 14.166], [7.039, 5.727, 15.303], [5.378, 9.805, 16.305], [8.854, 5.283, 19.773], [7.17, 7.633, 17.982], [3.204, 6.31, 15.21], [0.18, 0.042, 15.722], [3.606, 0.618, 14.171], [3.788, 4.225, 13.897], [3.906, -0.295, 18.57], [0.131, 7.929, 18.296], [7.279, 0.701, 15.666], [3.695, 8.559, 14.617], [2.809, 5.22, 17.751], [3.752, 0.902, 16.318], [9.282, 0.318, 12.17]]}, "run_times": ["melt and quench of 2 cells with the learned potential PET-MAD, 64 runs (162 atoms): 1,998 to 7,492 s each on 4 vCPUs (AMD EPYC, Intel Xeon).", "r²SCAN relaxation, 128 runs (162 atoms): 122 to 1,138 s each on 16 vCPUs (AMD EPYC, Intel Xeon).", "HSE06 single point, 4 runs (162 atoms): 464 to 1,174 s each on 16 vCPUs (AMD EPYC, Intel Xeon)."]}